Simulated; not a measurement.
{"formula": "FeNi14Ge", "space_group": "Amm2", "property": "magnetocrystalline anisotropy and orbital moments", "method": {"name": "r²SCAN with spin–orbit coupling, in the projected form, by second variation, summed by tetrahedra", "program": "dft", "known_error": "On 20 ferromagnetic metals in our tests, given their measured structures and orders, it had the measured easy direction for 16 and the anisotropy constant within a factor of two for 10, but another order can reverse its sign. r²SCAN has no unique form for spins that can tilt. On 60 random magnets with small cells, in the DFT code but with smearing, older PAW data and coarser k-meshes, the spin–orbit part in its multicollinear form, which we trust less, differed from the projected form's by a median of 21%, and had the other sign for 6. In the projected form, second variation came within 10% of self-consistent runs for 56 of the 58 of those that had both."}, "notes": ["The anisotropy field is 2K/M, the magnetic hardness is √(K/μ₀M²), and the bound on the energy product is for a coercivity as large as that field.", "The anisotropy is for 0 K, and includes the dipolar energy. We haven't tested the orbital moments against measurements.", "An element's sites are numbered as they come in the structure.", "The remaining notes are on the crystal's structure and ground state.", "r²SCAN puts the magnetic metals Cr, Fe and Co too low in energy beside many of their compounds, so one that has been made can seem unstable, most of all where that element is among its competing phases.", "r²SCAN can give a metal moments that are too large, or that the real one lacks, and can choose the wrong order."], "structure": {"cell": {"a": 8.103, "b": 4.987, "c": 8.53}, "sites": [["Fe", "2a", 0, 0, 0], ["Ni", "2b", 0.5, 0, 0.162], ["Ni", "2b", 0.5, 0, 0.6626], ["Ni", "4c", 0.2522, 0, 0.3309], ["Ni", "4c", 0.2525, 0, 0.8321], ["Ni", "4d", 0, 0.2479, 0.7508], ["Ni", "4e", 0.5, 0.2488, 0.4121], ["Ni", "8f", 0.2509, 0.2491, 0.0809], ["Ge", "2a", 0, 0, 0.4994]], "relaxed_in": "r²SCAN", "starting_structure": "a calculated one from the Alexandria database"}, "values": {"anisotropy_constant_MJ_per_m3": 0.19, "anisotropy_energy_meV_per_magnetic_atom": 0.013, "easy_axis": "b", "hard_axis": "a", "direction_is_clear_of_the_k_point_error": true, "anisotropy_field_T": 0.57, "magnetic_hardness_parameter": 0.58, "bound_on_the_energy_product_kJ_per_m3": 139, "spin_magnetisation_T": 0.84, "orbital_moments_μB": {"spins along b": {"Fe": 0.055, "Ni1": 0.059, "Ni2": 0.061, "Ni3": 0.048, "Ni4": 0.057, "Ni5": 0.031, "Ni6": 0.045, "Ni7": 0.043}, "spins along c": {"Fe": 0.052, "Ni1": 0.061, "Ni2": 0.061, "Ni3": 0.047, "Ni4": 0.052, "Ni5": 0.03, "Ni6": 0.047, "Ni7": 0.047}}}, "ground_state": {"method": "r²SCAN", "program": "dft", "energy_above_hull_meV_per_atom": 66, "magnetic_order": "ferromagnetic"}, "notes_on_the_results": {"notes": ["Spin–orbit coupling is added to the collinear state by second variation. In r²SCAN the spin moments within atomic spheres are Fe 2.97, Ni1 0.83, Ni2 0.78, Ni3 0.70, Ni4 0.83, Ni5 0.59, Ni6 0.82, Ni7 0.72 μB. The magnetic atoms are taken to be those of Fe, Ni1, Ni2, Ni3, Ni4, Ni5, Ni6 and Ni7.", "The easiest direction is b. Spins along c cost 0.0135 meV per magnetic atom more, and along a, the hardest, 0.0235. The barrier between the first two is K = 0.188 MJ/m³, to within about 0.040 from the k-points and how they are summed.", "In meV per magnetic atom, the energy along c less that along b is made of +0.0105 from spin–orbit coupling in second variation with smearing, +0.0048 from removing the smearing and −0.0018 from the dipolar fields between the atoms (without a sample's shape). Half the change in each element's spin–orbit energy is Fe +0.0087, Ni +0.0014, Ge +0.0008. That splits what two elements cause together equally between them, and would add up to the first part if second order were exact.", "Orbital moments are means over a site's atoms, projected on orthogonalised (Löwdin) atomic orbitals, in second variation, and positive where parallel to the atom's spin.", "The dipolar part is summed over the spin density of the run without spin–orbit coupling. It leaves out each atom's field on itself, taking an atom to be all the points that lie nearest to it.", "In its projected form, r²SCAN sees the spin density only along the direction that is being tested, so a tilt of the spins away from that direction has no exchange field.", "The finest k-mesh has 6,912 points. The directions' energies are summed on it by tetrahedra, which have no smearing but converge more slowly with the k-mesh. The density, the spin and orbital moments and the elements' shares have a Gaussian smearing of 0.1 eV. The PAW data and the cutoff, of 561 eV, are the defaults of the DFT code."]}, "run_times": {"this_property": ["r²SCAN single point (16 atoms, 256 k-points, spin-polarised): 66 s on 8 vCPUs (Intel Xeon).", "NumPy and SciPy, dipolar sum over the spin density: 6 s on 8 vCPUs (Intel Xeon).", "r²SCAN single point with force-theorem magnetic anisotropy, continued from the converged state, 2 runs (16 atoms, 256 k-points, spin-polarised): 12 min (2,048-point k-mesh for the non-self-consistent bands) and 33 min (6,912-point k-mesh for the non-self-consistent bands) on 8 vCPUs (Intel Xeon).", "Together these used 6.2 vCPU-hours."]}}